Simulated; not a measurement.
{"formula": "Pd2ZnAl", "space_group": "P4/mmm", "property": "plasma frequency and Fermi velocity", "method": {"name": "r²SCAN", "program": "The DFT code and BoltzTraP2 26.3.1", "known_error": "In our tests on 28 metals, its plasma frequencies missed the measured ones by 13% in the median and were mostly too high, most of all in the magnets Fe and FeSn, at 1.7 and 2.6 times the measured."}, "notes": ["BoltzTraP2 interpolated the bands from 2048 irreducible k-points. The sums over the Fermi surface are at 300 K, without spin–orbit coupling. The plasma frequency is Drude's, unscreened. All electrons are taken to have one mean free path λ, which isn't calculated. Correlations that make electrons heavier are left out."], "values": {"plasma_frequency_eV": 7.45, "rms_fermi_velocity_1e5_m_per_s": 9.43, "resistivity_times_mean_free_path_1e-16_ohm_m2": 8.55, "lowest_plasma_frequency_eV": 7.28, "highest_plasma_frequency_eV": 7.77, "resistivity_times_mean_free_path_along_best_axis_1e-16_ohm_m2": 8.44, "resistivity_times_mean_free_path_along_worst_axis_1e-16_ohm_m2": 8.61}, "structure": {"cell": {"a": 3.019, "c": 6.172}, "sites": [["Pd", "2g", 0, 0, 0.2574], ["Zn", "1c", 0.5, 0.5, 0], ["Al", "1d", 0.5, 0.5, 0.5]], "relaxed_in": "r²SCAN", "starting_structure": "a calculated one from the Alexandria database"}, "ground_state": {"method": "r²SCAN", "program": "dft", "energy_above_hull_meV_per_atom": 7, "magnetic_order": "none"}, "notes_on_the_results": {"notes": ["The plasma frequency is 7.28 eV in the ab plane and 7.77 along c, with a root mean square of 7.45. On their own k-mesh, these sums have 0.34 states per eV and atom at the Fermi level.", "The resistivity times λ is 8.61 × 10⁻¹⁶ Ω m² in the ab plane and 8.44 along c, with a harmonic mean of 8.55."]}, "run_times": {"this_property": ["r²SCAN single point with band energies, 6 runs (4 atoms, 810 k-points): from 8 s to 11 s (both of those: bands at 320 k-points) on 4 vCPUs (AMD EPYC), summing to 57 s.", "r²SCAN single point with band energies (4 atoms, 810 k-points, bands at 2,048 k-points): 9 s on 16 vCPUs (AMD EPYC).", "BoltzTraP2, band interpolation and Boltzmann transport, 4 runs (4 atoms, 4 bands): from 10 s (126 irreducible k-points) to 41 s (2,048 irreducible k-points) on 4 vCPUs (AMD EPYC), summing to 78 s.", "Together these used 11 vCPU-minutes."]}}